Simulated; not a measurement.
{"title": "Diffusion of H through ordered Ti₂CN, as an interstitial", "series": ["H in conducting nitrides, between the sites", "Light impurities in ordered Ti₂CN, between the sites"], "method": "Plane-wave PAW DFT in VASP 6.6.1, in a neutral periodic cell of the ideal crystal, of fixed size, with no spin–orbit coupling. The supercells have no spin, though PBEsol tested the guest's main structures for a moment. The learned potentials PET-OMat-S 1.0 and PET-MAD-S 1.6 proposed structures and shaped the optimiser's steps, and give none of the values. r²SCAN relaxed them with quicker settings: a coarse 2×2×2 k-mesh, a smearing of 0.2 eV, a cutoff of 400 eV, and softer PAW datasets, some with fewer semicore shells. Those also gave the guest's force constants, by central differences with the host held still. Its final energies are single points at 500 eV, with the recommended or harder datasets, on a 5×5×5 mesh in the coarse mesh's density (Harris's energy), extrapolated from a smearing of 0.1 eV to none. For those each structure was given any symmetry that it had within 0.1 Å, and stretched to those datasets' lattice, which was relaxed at 800 eV. r²SCAN+rVV10, PBEsol and RPBE gave single points at those structures on the coarse mesh, stretched to each one's own lattice (for r²SCAN+rVV10 only to first order, by the pressure), and take r²SCAN's correction for the mesh and its force constants. Each relaxed its own gases and elements.", "search": "Between them the potentials found 21 forms and tried 85 paths. r²SCAN's runs on those that could matter numbered 16 for single points, 1 for relaxations and 3 for searches for saddles. Each new saddle that converged was followed down to its ends. Twenty random cases were searched again, harder and from another seed but with the same potentials. They gave no path that was over 0.02 eV (1%) lower. The guest may push out a host atom that stays near, but the crystal has no other defect. In a real film, grain boundaries are often much faster than the lattice.", "definitions": "A migration barrier is the highest saddle of the lowest path found on which the guest can travel without end in those directions, over its lowest form. Directions are on the conventional cell's three axes. The diffusivity is a lone interstitial's, from harmonic transition-state theory for each hop found, summed over the crystal's network of them. It counts only the guest's own vibrations, and leaves out the host's, tunnelling, recrossing, expansion, melting and changes of phase. The theory fails where a barrier is under a few kT, and an error of 0.1 eV is 0.75 decades at 400 °C. The activation energy and D₀ are those of the tangent to ln D against 1/kT. The permeability is the interstitials' steady flux times a film's thickness, with 1 bar of each named gas on one side and no guest on the other. It assumes a dilute solution, surfaces in equilibrium with the gases, and that no compound of the guest forms, so under a reactive gas it's only a coefficient, to be scaled down to the guest's real activity. A relaxation volume is the defect's swelling of the crystal at a fixed shape: the rise in the cell's pressure times its volume, over the bulk modulus for an even scaling of the perfect crystal. A free crystal's can differ much where the crystal is anisotropic or its atoms shift under pressure, and a small one even in sign. The strain energy is roughly what the even swelling would release, and hasn't been taken off.", "known_errors": "The main method was set against measurements of hydrogen in compounds: 1 of its activation energies was off by 22% (0.10 eV too high). That had too few cases for a verdict. Any other quantity here is unchecked. In tests, a still finer mesh moved barriers by up to 0.04 eV (3%) in eight cases, harder datasets at 600 eV by up to 0.01 eV (1%) in six, and a self-consistent density by as much in five. The fine mesh's own correction can be 0.2 eV (about 10%), so the path that the coarse one chose may not be quite the lowest. The cell's size wasn't tested. Relaxation volumes come from the coarse mesh, and were up to 12% off for five interstitials, and probably about 20% for copper's vacancy, though one doubtful test gave 50%. A hop that seemed to lie well under the highest had only one single point, which can miss its top.", "host": {"name": "ordered Ti₂CN", "structure": "rock salt with C and N in the γ-LiFeO₂ order, as a model of the random alloy", "space_group": "I4_1/amd (141)", "r²SCAN lattice constants, Å": [4.277, 4.277, 8.592], "r²SCAN bulk modulus, under a uniform stretch with no relaxation, GPa": 282, "supercell": "128 sites, about 12 Å or more from their images", "formation energy, eV per atom": {"r²SCAN": -1.53, "r²SCAN+rVV10": -1.58, "PBEsol": -1.46, "RPBE": -1.23}, "r²SCAN mean Bader charges, e": {"Ti": 1.8, "C": -1.86, "N": -1.74}}, "traps": "In r²SCAN, the C vacancy binds this guest by 2.17 eV. That vacancy isn't a plain one: when alone a host atom takes another element's site, and with the guest a host atom takes another element's site. In r²SCAN, the N vacancy binds this guest by 2.19 eV. In r²SCAN, the Ti vacancy binds this guest by 1.92 eV. With vacancies in equilibrium, r²SCAN has at most about 10^-8 of the guests as interstitials at 400 °C. So a measured diffusivity would be that much lower, unless the guest moves faster with vacancies, which wasn't calculated. Such traps lower the effective diffusivity, but not the steady permeation by interstitials.", "values": {"migration barrier in all three dimensions, eV": {"static": {"r²SCAN": 0.57, "r²SCAN+rVV10": 0.56, "PBEsol": 0.42, "RPBE": 0.53}, "with zero-point energies": {"r²SCAN": 0.44, "r²SCAN+rVV10": 0.42, "PBEsol": 0.35, "RPBE": 0.39}}, "agreement": "r²SCAN, r²SCAN+rVV10, PBEsol and RPBE put the lowest static barrier from 0.42 to 0.57 eV, a spread of 26% of r²SCAN's value.", "diffusivity in the fastest direction": {"direction, in r²SCAN at 400 °C": "along [0 0 1]", "log₁₀ D, with D in m²/s": {"100 °C": {"r²SCAN": -12.7, "r²SCAN+rVV10": -12.5, "PBEsol": -11.1, "RPBE": -12.0}, "400 °C": {"r²SCAN": -9.8, "r²SCAN+rVV10": -9.7, "PBEsol": -9.1, "RPBE": -9.5}, "800 °C": {"r²SCAN": -8.5, "r²SCAN+rVV10": -8.4, "PBEsol": -8.2, "RPBE": -8.3}}, "activation energy at 400 °C, eV": {"r²SCAN": 0.48, "r²SCAN+rVV10": 0.46, "PBEsol": 0.34, "RPBE": 0.43}, "log₁₀ D₀ at 400 °C, with D₀ in m²/s": {"r²SCAN": -6.2, "r²SCAN+rVV10": -6.3, "PBEsol": -6.6, "RPBE": -6.3}}, "diffusivity in the slowest direction": {"direction, in r²SCAN at 400 °C": "within the (0 0 1) plane", "log₁₀ D, with D in m²/s": {"100 °C": {"r²SCAN": -12.9, "r²SCAN+rVV10": -12.7, "PBEsol": -11.6, "RPBE": -12.3}, "400 °C": {"r²SCAN": -10.1, "r²SCAN+rVV10": -9.9, "PBEsol": -9.3, "RPBE": -9.7}, "800 °C": {"r²SCAN": -8.7, "r²SCAN+rVV10": -8.6, "PBEsol": -8.2, "RPBE": -8.5}}, "activation energy at 400 °C, eV": {"r²SCAN": 0.49, "r²SCAN+rVV10": 0.47, "PBEsol": 0.38, "RPBE": 0.44}, "log₁₀ D₀ at 400 °C, with D₀ in m²/s": {"r²SCAN": -6.4, "r²SCAN+rVV10": -6.4, "PBEsol": -6.4, "RPBE": -6.4}}, "r²SCAN's diffusivity of deuterium over that of H": {"100 °C": 0.3, "400 °C": 0.52, "800 °C": 0.64}, "log₁₀ of the permeability in the fastest direction, in atoms m⁻¹ s⁻¹": {"under H₂": {"100 °C": {"r²SCAN": -10.7, "r²SCAN+rVV10": -10.2, "PBEsol": -6.1, "RPBE": -10.3}, "400 °C": {"r²SCAN": 2.7, "r²SCAN+rVV10": 2.9, "PBEsol": 5.0, "RPBE": 2.9}, "800 °C": {"r²SCAN": 8.9, "r²SCAN+rVV10": 9.0, "PBEsol": 10.2, "RPBE": 9.0}}}}, "the lowest form, in r²SCAN": {"form": "The guest lies 1.09 Å from the nearest site, which is one of C.", "guest's nearest atoms' distances, Å": {"C": [1.13]}, "guest's Bader charge, e": -0.21, "guest's Bader volume, Å³": 2.6, "quanta of the guest's vibrations, meV": [152, 174, 291], "relaxation volume, Å³": 2.8, "strain energy of the fixed cell, eV": 0.01, "atoms around the guest (x y z from it, Å)": "C -0.64 -0.64 0.68; Ti -0.67 -0.65 -1.58; Ti -0.66 1.61 0.65; Ti 1.61 -0.66 0.72; C -0.63 1.52 -1.50; N 1.52 -0.63 -1.50; N 1.52 1.52 0.66; Ti 1.52 1.51 -1.52; Ti -0.62 -2.78 0.62; Ti -2.78 -0.62 0.68; Ti -0.62 -0.62 2.80; N -2.76 -0.62 -1.51; C -0.62 -2.77 -1.51; N -2.76 1.52 0.65; N 1.53 -2.76 0.66; N -0.62 1.52 2.80; C 1.53 -0.62 2.81; Ti 1.52 -2.75 -1.53"}, "the highest saddle for travel in all three dimensions, in r²SCAN": {"on a hop in which": "the guest moves 1.23 Å", "form": "The guest lies 1.64 Å from the nearest site, which is one of Ti.", "guest's nearest atoms' distances, Å": {"C": [1.67, 1.67], "Ti": [1.73, 1.73, 2.15, 2.15], "N": [2.15, 2.15]}, "guest's Bader charge, e": -0.14, "guest's Bader volume, Å³": 2.6, "quanta of the guest's vibrations across the path, meV": [109, 237], "relaxation volume, Å³": 2.1, "strain energy of the fixed cell, eV": 0.0, "atoms around the guest (x y z from it, Å)": "C -0.67 1.08 -1.08; C -0.67 -1.08 1.08; Ti -0.70 -1.13 -1.11; Ti -0.70 1.13 1.11; Ti 1.50 1.07 -1.10; Ti 1.50 -1.07 1.10; N 1.49 -1.09 -1.10; N 1.49 1.09 1.10; Ti -2.80 1.07 -1.10; Ti -2.80 -1.07 1.10; N -2.81 -1.08 -1.08; N -2.81 1.08 1.08; Ti -0.66 1.07 -3.19; Ti -0.66 -1.07 3.19; Ti -0.66 3.20 -1.04; Ti -0.66 -3.20 1.04; C -0.67 -3.22 -1.09; C -0.67 3.22 1.09; N -0.67 1.08 3.23; N -0.67 -1.08 -3.23"}, "path": {"about": "These hops can be repeated without end, with any steps between forms that differ by under 0.35 Å, which are taken to have no barrier and aren't listed. Energies here are r²SCAN's with the quicker settings, which can be 0.1 eV or more off, over form A, which is the lowest. A form with no energy wasn't fully relaxed in DFT, and its shape may be a learned potential's.", "forms": {"A": {"energy, eV": 0.0, "form": "The guest lies 1.09 Å from the nearest site, which is one of C.", "guest's nearest atoms' distances, Å": {"C": [1.13]}}}, "hops": [{"from": "A", "to": "A", "in which": "the guest moves 1.3 Å", "top, eV": 0.33}, {"from": "A", "to": "A", "in which": "the guest moves 1.23 Å", "top, eV": 0.57}]}, "run_times": ["a perfect crystal, relaxed in r²SCAN in VASP, 4 runs (2 to 8 atoms): 68 to 3,578 s each on 32 vCPUs (AMD EPYC, Intel Xeon).", "a perfect crystal, relaxed in PBEsol in VASP, 3 runs (2 to 8 atoms): 49 to 1,814 s each on 32 vCPUs (AMD EPYC, Intel Xeon).", "a perfect crystal, relaxed in RPBE in VASP, 3 runs (2 to 8 atoms): 35 to 1,243 s each on 32 vCPUs (AMD EPYC, Intel Xeon).", "a perfect crystal, relaxed in r²SCAN+rVV10 in VASP, 3 runs (2 to 8 atoms): 68 to 1,840 s each on 32 vCPUs (AMD EPYC).", "a reference gas, relaxed in r²SCAN in VASP, with its vibrations, 2 runs (2 atoms): 197 to 351 s each on 16 vCPUs (AMD EPYC).", "a reference gas, relaxed in PBEsol in VASP, with its vibrations, 2 runs (2 atoms): 131 to 195 s each on 16 vCPUs (AMD EPYC).", "a reference gas, relaxed in RPBE in VASP, with its vibrations, 2 runs (2 atoms): 90 to 185 s each on 16 vCPUs (AMD EPYC).", "a reference gas, relaxed in r²SCAN+rVV10 in VASP, with its vibrations, 2 runs (2 atoms): 550 to 1,448 s each on 16 vCPUs (AMD EPYC).", "single points in r²SCAN and r²SCAN+rVV10 in VASP, with Bader charges by critic2, and r²SCAN's levels on the fine mesh, 4 runs (128 to 129 atoms): 4,101 to 7,647 s each on 32 vCPUs (AMD EPYC, Intel Xeon).", "a PBEsol single point in VASP, on the coarse mesh, 4 runs (128 to 129 atoms): 821 to 1,114 s each on 16 vCPUs (AMD EPYC, Intel Xeon).", "a RPBE single point in VASP, on the coarse mesh, 4 runs (128 to 129 atoms): 1,062 to 1,480 s each on 16 vCPUs (AMD EPYC, Intel Xeon).", "a search for forms and paths with the learned potential PET-OMat-S 1.0, which only proposes structures (129 atoms): 499 s on 8 vCPUs (AMD EPYC).", "a search for forms and paths with the learned potential PET-MAD-S 1.6, which only proposes structures (129 atoms): 2,635 s on 8 vCPUs (AMD EPYC).", "the choice of the next runs, with any further paths from the learned potential PET-OMat-S 1.0, 6 runs: 1 to 2 s each on 4 vCPUs (AMD EPYC, Intel Xeon).", "a r²SCAN single point in VASP, to screen a proposed structure, 16 runs (129 atoms): 669 to 1,040 s each on 16 vCPUs (AMD EPYC, Intel Xeon).", "a r²SCAN relaxation in VASP, with the guest's force constants (129 atoms): 2,331 s on 32 vCPUs (Intel Xeon).", "a r²SCAN search for a saddle in VASP, with the guest's force constants and a descent to its ends, 3 runs (129 atoms): 3,243 to 5,090 s each on 32 vCPUs (AMD EPYC, Intel Xeon).", "PBEsol single points in VASP, with and without spin, 2 runs (129 atoms): 1,631 to 2,436 s each on 16 vCPUs (AMD EPYC)."]}